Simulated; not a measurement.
{"formula": "Li3BO3", "space_group": "P2_1/c", "property": "electric field gradients and quadrupole couplings", "method": {"name": "r²SCAN", "program": "dft", "known_error": "In our tests on 74 crystals, 83 quadrupole couplings of various elements lay typically 10% from the measured ones, and within 25% four times in five, though small ones can be far off."}, "notes": ["The gradients are for atoms at rest. Vzz is the tensor's principal value of largest size. A coupling is the size of eQVzz/h, for the isotope's tabulated quadrupole moment Q (Stone, IAEA, INDC(NDS)-0833, 2021). A site's number counts its element's sites in the structure's order.", "The remaining notes are on the crystal's structure and ground state.", "The gap in r²SCAN is typically 20 to 30% too narrow, by our tests."], "caution": "Some of these results are doubtful; see the notes after them.", "values": {"sites": {"Li1": {"Vzz_1e21_V_per_m2": -0.166, "asymmetry": 0.89, "isotope": "7Li", "quadrupole_coupling_size_MHz": 0.16, "highest_NQR_line_MHz": 0.09}, "Li2": {"Vzz_1e21_V_per_m2": 0.128, "asymmetry": 0.42, "isotope": "7Li", "quadrupole_coupling_size_MHz": 0.123, "highest_NQR_line_MHz": 0.063}, "Li3": {"Vzz_1e21_V_per_m2": -0.13, "asymmetry": 0.52, "isotope": "7Li", "quadrupole_coupling_size_MHz": 0.126, "highest_NQR_line_MHz": 0.066}, "B": {"Vzz_1e21_V_per_m2": 2.7, "asymmetry": 0.06, "Vzz_axis": "at 89° to its shortest bond (to O)", "isotope": "11B", "quadrupole_coupling_size_MHz": 2.65, "highest_NQR_line_MHz": 1.32}, "O1": {"Vzz_1e21_V_per_m2": -5.8, "asymmetry": 0.89, "isotope": "17O", "quadrupole_coupling_size_MHz": 3.59, "highest_NQR_line_MHz": 0.966}, "O2": {"Vzz_1e21_V_per_m2": 5.32, "asymmetry": 0.99, "isotope": "17O", "quadrupole_coupling_size_MHz": 3.29, "highest_NQR_line_MHz": 0.872}, "O3": {"Vzz_1e21_V_per_m2": -6.27, "asymmetry": 0.73, "isotope": "17O", "quadrupole_coupling_size_MHz": 3.88, "highest_NQR_line_MHz": 1.07}}}, "structure": {"cell": {"a": 3.24, "b": 9.143, "c": 8.272, "beta": 101}, "sites": [["Li", "4e", 0.0087, 0.2324, 0.4826], ["Li", "4e", 0.2239, 0.0231, 0.8879], ["Li", "4e", 0.4076, 0.5729, 0.8671], ["B", "4e", 0.302, 0.1861, 0.2458], ["O", "4e", 0.1363, 0.1736, 0.7215], ["O", "4e", 0.2725, 0.0935, 0.1118], ["O", "4e", 0.4728, 0.1375, 0.4015]], "relaxed_in": "r²SCAN", "starting_structure": "a measured one from the Crystallography Open Database"}, "ground_state": {"method": "r²SCAN", "program": "dft", "energy_above_hull_meV_per_atom": 0, "magnetic_order": "none"}, "notes_on_the_results": {"notes": ["Among the atoms of B, Vzz lies along 2 different directions.", "By Löwdin's projections, B's p orbital along the axis of Vzz holds 0.58 electrons, and the two across it 0.66 each on average. These counts move charge from anions to cations, so they compare only between sites with like neighbours, and to about 0.03 electron. In our tests an imbalance of under 0.2 electron followed the gradient poorly.", "Where the asymmetry is near 1, Vzz's sign and axis say little."]}, "run_times": {"this_property": ["r²SCAN single point with electric field gradients (28 atoms, 180 k-points): 6 s on 16 vCPUs (AMD EPYC).", "r²SCAN single point (28 atoms, 180 k-points): 11 s on 16 vCPUs (AMD EPYC).", "Together these used 4.5 vCPU-minutes."]}}